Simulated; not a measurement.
{"formula": "Na2CdSnS4", "space_group": "I-4", "property": "point defect", "of": {"defect": "S vacancy"}, "method": {"name": "r²SCAN+rVV10 supercell at one k-point, searched from several starting structures in PBEsol, corrected for its size, and set against HSE06's band edges", "program": "VASP 6.6.1, with our DFT code for the band edges and the permittivity, and pydefect 0.10.1 for the correction", "known_error": "Seven anion vacancies' levels were 0.6 eV from measured ones on average; formation energies were 0.5 eV off for Schottky and Frenkel pairs, nearly all in halides, and a like calculation of neutral oxygen vacancies was 0.8 eV off."}, "notes": ["Charges from +2 to 0 were calculated, in a supercell of 48 atoms whose images lie 9.7 Å apart. There, at one mean-value k-point, away from Γ, VASP relaxed five defect structures with PBEsol, and then, with r²SCAN+rVV10, the best at each charge that the defect held. A relaxation stops, often at its first step in the second functional, once it is predicted to gain under 4 meV more in the first or 8 meV in the second, and that gain is counted. One that runs out of steps may have up to 50 meV left. The size correction (after Kumagai and Oba) uses a static permittivity of 7.1 to 8.6 by axis.", "The remaining notes are on the crystal's structure and ground state.", "The gap in r²SCAN+rVV10 is typically 20 to 30% too narrow, by our tests."], "caution": "Some of these results are doubtful; see the notes after them.", "structure": {"cell": {"a": 6.538, "c": 9.685}, "sites": [["Na", "2a", 0, 0, 0], ["Na", "2c", 0, 0.5, 0.25], ["Cd", "2b", 0, 0, 0.5], ["Sn", "2d", 0, 0.5, 0.75], ["S", "8g", 0.2122, 0.2657, 0.6243]], "relaxed_in": "r²SCAN+rVV10", "starting_structure": "a calculated one from the Materials Project"}, "values": {"stable_charges": null, "transition_levels": null, "formation_energy_with_fermi_level_at_valence_band_top_eV": null, "formation_energy_with_fermi_level_in_mid_gap_eV": null}, "ground_state": {"method": "r²SCAN+rVV10", "program": "our DFT code", "energy_above_hull_meV_per_atom": 49, "magnetic_order": "none"}, "notes_on_the_results": {"notes": ["The band edges are HSE06's, by our DFT code, 3.0 eV apart. Aligned by the mean electrostatic potential, HSE06's valence-band top lies 0.38 eV below r²SCAN+rVV10's, and its conduction-band bottom 0.20 eV above r²SCAN+rVV10's, whose gap is 2.39 eV with the supercell's settings. These values leave out spin–orbit coupling, which hardly changes the ground state's gap. Unless it is said below, a deep level stays put while those edges move, so its depth changes by that edge's shift.", "The defect's levels aren't settled, since at a charge of +2 and 0 the whole cell rearranged. Started from the same rearrangement, the perfect supercell gains nothing that matters in PBEsol, so the rearrangement is the defect's own, and reaches too far for this cell.", "These further numbers aren't settled. States at a charge of +2 and 0 aren't counted, since the whole cell rearranged. If they are counted, then by r²SCAN+rVV10's own states, at +2 and 0, (+2/0) lies 1.11 eV above the valence-band top. The formation energy in mid-gap is then 0.38 eV, under the conditions of growth that favour the defect most.", "The remaining notes are on the crystal's structure and ground state.", "The crystal's relaxation began in space group C2 with 8 atoms in the primitive cell, and ended within 0.03 Å of the higher symmetry of space group I-4."]}, "run_times": {"this_property": ["Our DFT code, r²SCAN single point, 2 runs (8 atoms): 8 s (48 k-points) and 17 s (192 k-points) on 4 vCPUs (AMD EPYC).", "Our DFT code, r²SCAN single point with band energies, 2 runs (8 atoms, 48 k-points): 14 s (bands at 5 k-points) and 18 s (bands at 109 k-points) on 4 vCPUs (AMD EPYC).", "Our DFT code, HSE06 single point with band energies (8 atoms, 48 k-points, bands at 2 k-points): 65 s on 16 vCPUs (Intel Xeon).", "Our DFT code, r²SCAN single point with band energies (8 atoms, 5×5×5 k-mesh, bands at 4 k-points): 11 s on 4 vCPUs (Intel Xeon 6975P-C).", "Our DFT code, r²SCAN DFPT Γ-point phonons, permittivity and Born charges with their ground state (8 atoms, 4×4×4 k-mesh, further k-points of its own for the field's response): 1.8 min on 4 vCPUs (Intel Xeon 6975P-C).", "pydefect, finite-size charge corrections, 3 runs: 2 to 3 s each on 4 vCPUs, summing to 7 s.", "Its runs, timed or not, include those on the perfect crystal, and any on an element, but not those behind its hull of competing phases."]}}